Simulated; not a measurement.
{"formula": "FeIrAs4", "space_group": "P2/m", "property": "magnetic ground state among collinear orders", "method": {"name": "r²SCAN", "program": "dft", "known_error": "On metals of V to Ni other than oxides and halides in our tests, it told rightly whether a magnet has a net moment or is an antiferromagnet in 82 of 96, made strong magnets' net moments 14% too large on average, and gave moments to 13 of 22 that have no magnetic order. Its competing phases and elements may have used any of our builds. Put on one zero, their energies agreed within 0.13 meV per atom in nine of ten, but about one magnetic run in fifty ended in another state."}, "notes": ["The moments are spins alone, and a site's is that within a sphere whose radius is about 0.4 of its atom's shortest bond.", "The values with spin–orbit coupling rest on a further run, with no atom moved and the spins started along c. All the others leave it out.", "r²SCAN puts the magnetic metals Cr, Fe and Co too low in energy beside many of their compounds, so one that has been made can seem unstable, most of all where that element is among its competing phases.", "Plain r²SCAN's moments in the antiferromagnetic metals that we tested were about right where the measured ones are large, but 1 to 2 μB too high where those are about 2 μB or less. Plain r²SCAN also gives moments, small or large, to many metals that have no magnetic order."], "caution": "Some of these results are doubtful; see the notes after them.", "structure": {"cell": {"a": 5.251, "b": 3.098, "c": 6.053, "beta": 89.97}, "sites": [["Fe", "1a", 0, 0, 0], ["Ir", "1h", 0.5, 0.5, 0.5], ["As", "2m", 0.1677, 0, 0.6434], ["As", "2n", 0.312, 0.5, 0.1244]], "relaxed_in": "r²SCAN", "starting_structure": "a calculated one, made by putting other elements into a structure from the Materials Project or the Crystallography Open Database and relaxing it with the learned potential PET-OMat"}, "values": {"magnetic_order": "antiferromagnetic", "kind_of_order_is_decided_in_this_method": false, "net_moment_μB_per_formula_unit": 0.0, "site_moments_μB": {"Fe": [0.93, -0.93], "Ir": [0.27, -0.27]}, "with_spin_orbit": {"sizes_of_spin_moments_μB": {"Fe": 0.92, "Ir": 0.26}}, "without_it_on_the_same_k_points": {"sizes_of_spin_moments_μB": {"Fe": 0.92, "Ir": 0.27}}, "list_of_orders": [{"order": "the ground state's order (spins opposed in none of the Fe–Fe pairs at 3.10 Å, all at 5.25 Å and all at 6.05 Å)", "energy_meV_per_magnetic_atom": -1.6}, {"order": "parallel spins", "energy_meV_per_magnetic_atom": 0}, {"order": "spins opposed in none of the Fe–Fe pairs at 3.10 Å, none at 5.25 Å and all at 6.05 Å", "energy_meV_per_magnetic_atom": 4.2}, {"order": "spins opposed in none of the Fe–Fe pairs at 3.10 Å, all at 5.25 Å and none at 6.05 Å", "energy_meV_per_magnetic_atom": 8.2}, {"order": "spins opposed in all of the Fe–Fe pairs at 3.10 Å, none at 5.25 Å and all at 6.05 Å", "energy_meV_per_magnetic_atom": 81}]}, "ground_state": {"method": "r²SCAN", "program": "dft", "energy_above_hull_meV_per_atom": 68}, "notes_on_the_results": {"notes": ["By their coarse meshes of k-points, the list's energies can be several meV off.", "The magnetic order is undecided, since the lowest states are too close to rank with confidence. One of them has a net moment of 1.0 μB per formula unit, and the values are for another. Spins are parallel out to 3.10 Å, and opposed in all of the Fe–Fe pairs at 5.25 Å and in all at 6.05 Å. The spins form alternating (101) layers, 4.0 Å apart.", "This is the lowest state found from 15 collinear starts. The list's distances and energies, per Fe, are from rougher runs with fewer k-points, on the structure relaxed from parallel spins. With the full k-points, and relaxed only where that promised a gain, this state lies 0.4 meV per Fe below parallel spins. Relaxing this order promised next to no gain, so its structure is the one to which the parallel start relaxed. The list leaves out further states, from +23 up."]}}